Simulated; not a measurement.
{"formula": "YMgInAl", "space_group": "Pmmm", "property": "orbital make-up of the electronic states", "method": {"name": "r²SCAN, with Löwdin's projections of the states", "program": "our DFT code", "known_error": "In our tests on 61 crystals, our DFT code and VASP agreed within 0.05 eV on a centre and 1 point on a share nine times in ten, but another choice of orbitals often changes a share by 10 to 60% of itself, and typically moves a centre by 0.1 eV, or by 0.3 for an early metal's d and 0.7 for a metal's p."}, "notes": ["Our DFT code projects the states on free atoms' orbitals, made orthogonal by Löwdin's method, and our own script averages over energy, so counts and shares are approximate.", "A shell's centre is the mean energy of the middle 80% of its filled states, over all its element's atoms, and its marks are the means around their 10% and 90% points. Its count includes its share of the bonds, so a formally empty shell has one too.", "Energies are from the Fermi level, and states are counted down to −17 eV. A shell may have gaps between its marks, so its centre is a mean and needn't be a level. Weight in a distant band can pull a mark far out, and the centre too.", "Densities of states are of both spins, and are converged to about 5%, except beside narrow peaks and in dips. Those at the Fermi level are averaged over about 0.1 eV, so beside a steep edge they take in its tail.", "The rest of the states lies in shells that aren't named, such as most elements' outer s, or in no orbital, as between the atoms. Most metals' empty p shells aren't projected on, so their neighbours' counts and shares take in part of that weight.", "The d shell of Y is wide enough to take in part of the neighbours' states, so its weight in the filled states and at the Fermi level can be too high.", "These states are calculated without spin–orbit coupling, which would split In 5p."], "values": {"filled_shells": {"Y 4d": {"electrons_per_atom": 2.6, "centre_eV": -1.81, "lower_mark_eV": -5.0, "upper_mark_eV": -0.4}, "In 5s": {"electrons_per_atom": 1.2, "centre_eV": -5.75, "lower_mark_eV": -7.7, "upper_mark_eV": -2.6}, "In 5p": {"electrons_per_atom": 2.5, "centre_eV": -2.49, "lower_mark_eV": -5.8, "upper_mark_eV": -0.7}, "Al 3p": {"electrons_per_atom": 2.4, "centre_eV": -2.34, "lower_mark_eV": -6.0, "upper_mark_eV": -0.6}}, "states_at_the_fermi_level_per_eV_per_atom": 0.29, "mean_states_per_eV_per_atom_in_ranges_from_the_fermi_level": {"−1.5 to 0 eV": 0.57, "−0.3 to 0 eV": 0.3, "0 to 0.3 eV": 0.29, "0 to 1.5 eV": 0.35}, "shares_at_the_fermi_level_percent": {"Y 4d": 48, "In 5p": 19, "Al 3p": 19, "In 5s": 2, "the rest": 12}, "states_at_the_fermi_level_per_eV_per_atom_of_its_element": {"Y 4d": 0.55, "In 5s": 0.02, "In 5p": 0.22, "Al 3p": 0.21}}, "structure": {"cell": {"a": 4.414, "b": 4.461, "c": 4.542}, "sites": [["Y", "1a", 0, 0, 0], ["Mg", "1g", 0, 0.5, 0.5], ["In", "1d", 0.5, 0, 0.5], ["Al", "1f", 0.5, 0.5, 0]], "relaxed_in": "r²SCAN", "starting_structure": "a calculated one from the Alexandria database"}, "ground_state": {"method": "r²SCAN", "program": "our DFT code", "energy_above_hull_meV_per_atom": 51, "magnetic_order": "none"}, "notes_on_the_results": {"notes": ["Within 1.5 eV of the Fermi level the density of states, per eV and atom and averaged over about 0.1 eV, is highest (0.73) at −1.30 eV. It stays above half of that from −2.53 to −0.33 eV, which reaches beyond those 1.5 eV. Within 1.5 eV of the Fermi level it is lowest (0.28) at +0.05 eV."]}, "run_times": {"this_property": ["Our DFT code, r²SCAN single point with density of states (4 atoms, 8×8×8 k-mesh, 15×15×15 k-mesh for the density of states): 26 s on 4 vCPUs (AMD EPYC)."]}}